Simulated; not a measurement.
{"formula": "Ca2MnPt2", "space_group": "Immm", "property": "electric field gradients and quadrupole couplings", "method": {"name": "r²SCAN", "program": "dft", "known_error": "These runs use the DFT code's usual PAW data, as the ground state did."}, "notes": ["The gradients are for atoms at rest. Vzz is the tensor's principal value of largest size. A coupling is the size of eQVzz/h, for the isotope's tabulated quadrupole moment Q (Stone, IAEA, INDC(NDS)-0833, 2021).", "Spin–orbit coupling is left out, which can move the gradients at and beside Pt. In our tests it moved some heavy elements' by next to nothing, and Bi's in Bi₂Se₃ by over half.", "We haven't compared a gradient at Pt with measurement, so the known error doesn't cover it.", "The remaining notes are on the crystal's structure and ground state.", "r²SCAN can give a metal moments that are too large, or that the real one lacks, and can choose the wrong order."], "caution": "Some of these results are doubtful; see the notes after them.", "structure": {"cell": {"a": 4.281, "b": 5.681, "c": 8.827}, "sites": [["Ca", "4i", 0, 0, 0.2997], ["Mn", "2b", 0, 0.5, 0.5], ["Pt", "4g", 0, 0.2622, 0]], "relaxed_in": "r²SCAN", "starting_structure": "a calculated one, made by putting other elements into a structure from the Materials Project or the Crystallography Open Database and relaxing it with the learned potential PET-OMat"}, "values": {"sites": {"Ca": {"Vzz_1e21_V_per_m2": -2.61, "asymmetry": 0.78, "isotope": "43Ca", "quadrupole_coupling_size_MHz": 2.57, "highest_NQR_line_MHz": 0.516}, "Mn": {"Vzz_1e21_V_per_m2": 9.28, "asymmetry": 0.74, "isotope": "55Mn", "quadrupole_coupling_size_MHz": 74.1, "highest_NQR_line_MHz": 20.4}, "Pt": {"Vzz_1e21_V_per_m2": -32.3, "asymmetry": 0.41, "Vzz_axis": "along b (towards a neighbouring Pt)"}}}, "ground_state": {"method": "r²SCAN", "program": "dft", "energy_above_hull_meV_per_atom": 0, "magnetic_order": "antiferromagnetic"}, "notes_on_the_results": {"notes": ["By Löwdin's projections in the DFT code, Pt's d orbitals hold 9.16 electrons, and dxy + dx²−y² − (dxz + dyz)/2 − dz² is +0.10, with z along the axis of Vzz. These counts move charge from anions to cations, so they compare only between sites with like neighbours, and to about 0.03 electron. A positive imbalance makes Vzz more positive, but uneven p orbitals, which aren't counted, often outweigh it.", "The gradient at Pt is what is left of large parts that cancel.", "At Ca and Mn, a coarser mesh of k-points may change the gradient by up to a quarter, or by 0.04 × 10²¹ V/m² where it is small.", "The gradients are those of the magnetic state, whose order, uneven filling of the orbitals or slight distortion can give a site a gradient or an asymmetry that the structure's symmetry forbids. Where it makes a site's atoms differ, the largest is given. Vzz runs from −32.3 to −30.5 at Pt. An NQR line leaves out the hyperfine field of that order, which would split it.", "The remaining notes are on the crystal's structure and ground state.", "In its magnetic order, a distortion shifts atoms by up to 0.01 Å, which is averaged out in the structure that is given."]}, "run_times": {"this_property": ["r²SCAN single point with electric field gradients (20 atoms, 462 k-points, spin-polarised): 85 s on 60 vCPUs (Intel Xeon).", "r²SCAN single point with electric field gradients on a coarser k-mesh as a check (20 atoms, 216 k-points, spin-polarised): 78 s on 16 vCPUs (Intel Xeon).", "r²SCAN single point (20 atoms, 256 k-points, spin-polarised): 4.8 min on 16 vCPUs (AMD EPYC).", "Together these used 3.1 vCPU-hours."]}}